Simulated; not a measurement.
{"property": "binding energies and charge levels of a defect pair", "host": "litharge-type SnO", "formula": "SnO", "space_group": "P4/nmm", "defect": "F on a site of O next to a vacancy of Sn", "symbol": "F_O–v_Sn", "method": "The defects' values and the gaps are calculated by DFT, and not measured. The main ones are the hybrid HSE06's, with r²SCAN's beside them where those were obtained. The program is the DFT code, a plane-wave PAW code, at 420 eV, with one mean-value k-point in each supercell. In every functional the cell is held at r²SCAN's lattice, and the host's sites and the distances between them are r²SCAN's. At each charge r²SCAN relaxed many starts in the small cell (sites, bonds made or broken, spins and random moves), and the best of those in the main cell. HSE06 then relaxed the best few at the charges that might be stable, with further starts where a carrier might settle on one atom. Charged cells have Kumagai and Oba's correction (Phys. Rev. B 89, 195205), by our own code, with the static permittivity. Band edges are the perfect crystal's in the same functional, a hybrid's from a coarse mesh plus r²SCAN's change to a fine one, and they aren't shifted to the measured gap. As a check of the size, r²SCAN's lowest structures were relaxed again in the large cell. There is no spin–orbit coupling, dispersion term or vibrational energy. Each run's spin is collinear and fixed. Open shells with no net spin were tried only on dangling bonds in a covalent crystal, or where some moments had turned over by themselves. Holes on separate anions were mostly tried only with parallel spins, so their net spin is undecided.", "known_error": "Against 60 measured levels of pairs, most of them in Si and none a deep one in an oxide, this method's HSE06 missed by 0.09 eV on average and by at most 0.42, so close levels or spins may be in the wrong order, and 14 of the 60 came out metastable or at or beyond a band's edge. Against 18 measured binding energies HSE06 missed by 0.21 eV on average and by at most 0.74, nearly always binding too strongly. Other functionals' values weren't checked against measurements. Levels in wide-gap oxides and nitrides are probably less sure, since they move with the share of exact exchange. The large cell moved about 95% of r²SCAN's levels and bindings by 0.09 eV or less, though it tends to move a layered host's further. Searching 61 defects again, with three times the random moves, found a lower state in HSE06 for 5 of them, by 0.2 to 0.5 eV, and at 7 of 183 stable charges.", "definitions": "The two parts are nearest neighbours of their kinds of site, and an interstitial lies beside its partner or on an atom beside it. A binding energy is the separate parts' energy less the pair's, so it's positive where they attract. At a fixed charge the parts share it in the cheapest way that their counted states allow, which may leave a hole (h⁺) or an electron (e⁻) to the crystal. At a given Fermi level each has its own stable charge, and electrons come and go at that level. A neutral defect is the lowest of its neutral state and its charged ones with their carriers given to the crystal, at the band's edge or self-trapped. Each charge has the lowest sites, shape and spin that were found for it, so a level may join states on unlike sites. Levels are thermodynamic. Stable charges, structures and unlabelled values are HSE06's. A level at or just beyond an edge is of a localised state, and may lie inside the real gap, above all where HSE06's is too narrow. Another functional's values are for the same charges, from its own valence band, and may lie outside its own gap. They're left out where no such state was obtained in it, or its lowest isn't counted. A state isn't counted if a carrier has over 30% of its weight spread on the far half of the atoms, so shallow, hydrogen-like levels are missing, and such a donor or acceptor shows as charged across the gap. Nor is one in which the host breaks down at an extreme charge, by joining its anions with more holes than the parts bring or by further atoms leaving their sites, though most that have a milder charge's shape do count, as do most pairs with v_O at +2. Such states weren't searched in full. A state's energy is its cell's less the perfect cell's, with its electrons exchanged at the valence band's top and no reservoir for its atoms. Its nearest atoms are in Å from its middle. An atom's moment is the spin in its share of the cell, which can be a neighbour's dangling bond's. A small v is a vacancy.", "notes_with_values_in_HSE06_unless_they_name_another_method": [], "band_gap_eV": {"HSE06": 0.61, "r2SCAN": 0.37}, "binding_energies": {"at_fixed_charge": [{"reaction": "F_O(+1) + v_Sn(-2) → F_O–v_Sn(-1)", "binding_eV": {"HSE06": 0.85, "r2SCAN": 0.87, "r2SCAN_in_the_large_cell": 0.83}}], "by_fermi_level_in_HSE06": [{"fermi_level": "the valence band's top", "reaction": "F_O(+1) + v_Sn(-2) → F_O–v_Sn(-1)", "binding_eV": {"HSE06": 0.85}}, {"fermi_level": "mid-gap", "reaction": "F_O(+1) + v_Sn(-2) → F_O–v_Sn(-1)", "binding_eV": {"HSE06": 0.85}}, {"fermi_level": "the conduction band's bottom", "reaction": "F_O(+1) + v_Sn(-2) → F_O–v_Sn(-1)", "binding_eV": {"HSE06": 0.85}}], "between_neutral_defects_in_HSE06": {"binding_eV": {"HSE06": 1.46}, "with_their_carriers_in_the_crystal": ["F_O–v_Sn(-1)", "F_O(+1)", "v_Sn(-2)"]}, "further_apart_in_r2SCAN": {"charge": -1, "about": "Some pairings beyond nearest neighbours, on the nearest pair's kinds of site, each relaxed once at its spin, with no search. A negative energy means that it's bound more strongly.", "pairings": [{"sites_apart_Å": 4.24, "energy_above_the_nearest_pair_eV": {"r2SCAN": 0.52}}, {"sites_apart_Å": 4.41, "energy_above_the_nearest_pair_eV": {"r2SCAN": 0.31}}, {"sites_apart_Å": 4.41, "energy_above_the_nearest_pair_eV": {"r2SCAN": 0.32}}, {"sites_apart_Å": 4.41, "energy_above_the_nearest_pair_eV": {"r2SCAN": 0.33}}]}}, "stable_charges_in_HSE06": [-1], "charge_transition_levels": [], "parts_alone": {"F_O": {"stable_charges_in_HSE06": [1], "charge_transition_levels": []}, "v_Sn": {"stable_charges_in_HSE06": [-2], "charge_transition_levels": []}}, "states": [{"method": "HSE06", "charge": -1, "stable_for_fermi_levels_eV": [0.0, 0.61], "net_spin_μB": 0, "structure": "One F lies on a 4-fold site of O, with 3 Sn at 2.27 to 2.34 Å and 4 O at 2.62 to 2.87 Å. A 4-fold site of Sn is empty, 2.24 Å from the F.", "energy_eV": {"HSE06": 5787.951}, "of_which_Kumagai_Oba_correction_eV": 0.29, "nearest_atoms": ["F 0.96 -0.03 0.58", "Sn 0.86 -2.00 1.71", "Sn 2.90 0.00 -0.62", "Sn 0.88 2.01 1.72", "O -0.92 2.13 0.70", "O -3.05 0.04 0.70", "O -0.98 -2.12 0.73", "O 2.84 -1.86 0.54", "O 2.79 1.85 0.53"]}], "search": {"charges_tried": [-3, -2, -1, 0, 1], "r2SCAN_relaxations_in_the_small_cell": 293, "r2SCAN_relaxations_in_the_main_cell": 23, "HSE06_relaxations": 1}, "host_crystal": {"lattice": "relaxed in r²SCAN", "primitive_cell_Å": ["3.8076 0.0000 0.0000", "0.0000 3.8076 0.0000", "0.0000 0.0000 4.9395"], "atoms_Å": ["Sn 0.9519 0.9519 1.1471", "Sn 2.8557 2.8557 3.7924", "O 2.8557 0.9519 0.0000", "O 0.9519 2.8557 0.0000"], "static_permittivity_in_r2SCAN_xx_yy_zz": [20.8, 20.8, 11.6], "supercells": {"small": {"atoms": 72, "nearest_image_Å": 11.3}, "main": {"atoms": 120, "nearest_image_Å": 13, "matrix": [[-1, -2, 2], [2, 1, 2], [-2, 3, 0]], "k_point": [0.23, -0.23, -0.25]}, "large": {"atoms": 240, "nearest_image_Å": 17}}}, "run_times": ["search of many r²SCAN relaxations, four at a time, in the small cell, 9 runs (71 to 72 atoms): 539 to 2,113 s each on 16 vCPUs (AMD EPYC).", "r²SCAN relaxation, in the main cell, 29 runs: 53 to 261 s each on 8 vCPUs (AMD EPYC).", "HSE06 band edges, in the primitive cell (4 atoms): 7 s on 32 vCPUs (AMD EPYC).", "r²SCAN band edges, in the primitive cell, 2 runs (4 atoms): 6 to 8 s each on 32 vCPUs (AMD EPYC).", "HSE06 relaxation, in the main cell, 2 runs: 6 s each on one H100.", "r²SCAN relaxation, in the large cell, 2 runs: 5 to 6 s each on one H100."]}